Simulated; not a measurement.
{"formula": "KHgSbS3", "space_group": "C2/c", "property": "band gap under pressure", "method": {"name": "r²SCAN+rVV10, from cells of slightly less and more volume with the shape and atoms relaxed, at 0 K", "program": "dft", "known_error": "In our tests of r²SCAN on nine mostly stiff crystals without moments, the gap's dE/d ln V was on average 1.0 eV from the measured one and its dE/dP 7 meV per GPa, though a soft crystal's error per GPa can be many times that."}, "notes": ["The slopes leave out spin–orbit coupling, which can change them.", "The remaining notes are on the crystal's structure and ground state.", "The gap in r²SCAN+rVV10 is typically 20 to 30% too narrow, by our tests."], "caution": "Some of these results are doubtful; see the notes after them.", "values": {"gap_slope_with_pressure_meV_per_GPa": -132, "gap_slope_with_log_volume_eV": 2.82, "least_direct_gap_slope_with_log_volume_eV": 0.91, "hydrostatic_bulk_modulus_GPa": 21.3}, "structure": {"cell": {"a": 9.018, "b": 8.582, "c": 16.936, "beta": 104.74}, "sites": [["K", "8f", 0.1791, 0.0677, 0.0798], ["Hg", "4e", 0, 0.3021, 0.25], ["Hg", "4e", 0, 0.8196, 0.25], ["Sb", "8f", 0.1696, 0.4175, 0.5942], ["S", "8f", 0.0287, 0.2255, 0.8972], ["S", "8f", 0.1092, 0.256, 0.3971], ["S", "8f", 0.2359, 0.4976, 0.7339]], "relaxed_in": "r²SCAN+rVV10", "starting_structure": "a measured one from the Crystallography Open Database"}, "ground_state": {"method": "r²SCAN+rVV10", "program": "dft", "energy_above_hull_meV_per_atom": 1, "band_gap_eV": 1.93, "band_gap_with_spin_orbit_eV": 1.91, "magnetic_order": "none"}, "notes_on_the_results": {"notes": ["With 2% less and more volume (steps of 0.02 in ln V), and the shape and atoms relaxed, the pressure changes by +0.46 and −0.40 GPa, which is a bulk modulus of 21.3 GPa. Each 1% of volume changes a by 0.09%, b by 0.59% and c by 0.30%, and the angles too.", "The r²SCAN+rVV10 gap changes by −56 meV when squeezed and by +57 meV when stretched, so dE/d ln V is 2.82 eV and dE/dP is −132.4 meV per GPa.", "The least direct gap changes by −17 meV when squeezed and by +19 meV when stretched, so its dE/d ln V is 0.91 eV and its dE/dP is −42.8 meV per GPa.", "A slope of under 1 eV in the volume is within the method's error, so even its sign is unsure."]}, "run_times": {"this_property": ["r²SCAN+rVV10 relaxation in a fixed cell, 9 runs (24 atoms, 75 k-points): from 22 s (3 steps) to 49 s (7 steps) on 16 vCPUs, summing to 5.1 min.", "r²SCAN+rVV10 single point with band energies, 3 runs (24 atoms, 18 k-points): from 16 s (bands at 28 k-points) to 18 s (bands at 42 k-points) on 16 vCPUs, summing to 50 s.", "Together these used 95 vCPU-minutes."]}}